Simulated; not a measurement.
{"material": "RhSi on InAs(001)", "family": "semiconductors under one contact", "design": {"semiconductor": "InAs", "face": "(001)", "contact": "RhSi"}, "name": "RhSi on InAs(001)", "semiconductor": "InAs", "semiconductor_face": "(001)", "contact": "RhSi", "contact_structure": "FeSi type", "contact_space_group": "P2_13", "spin": "none, so any magnetic order is left out", "terminating_element": null, "segregated_element": null, "method": "Periodic cells of alternating semiconductor and contact, each with two interfaces and its own orientation of the contact, which takes the strain. The learned potential PET-MAD chose each cell's endings and arrangement. Our DFT code then relaxed all but the semiconductor's middle in r²SCAN (PAW, 480 eV). A barrier joins r²SCAN's Fermi level to the bulk's HSE06 band edges through the electrostatic potential in that middle, with spin–orbit coupling in the valence edge. It and the interface energy are means of the cell's two interfaces. The interface energy is against the bulk semiconductor and the strained contact, whose strain energy is the learned potential's, at the chemical potentials given, which are in the middle of any range that is left free, and against the pure element for any added atoms. That with no reservoir has each cell at the potentials that favour it least, of those that the two crystals allow. A relaxation has settled once its forces are under 0.12 eV/Å and the next step promises under 0.03 eV, or once they are under 0.35 eV/Å and two steps have gained under 0.03 eV.", "check_against_measurements": {"summary": "The calculated electron barriers were compared with 84 published values, for cleanly laid metals and a few silicides on 16 semiconductors, and their difference between two semiconductors under one contact was 0.42 eV off (root mean square), or 0.38 eV without two partly finished cases. Diamond, SiC, GaN and ZnO were then set aside, as their barriers had been 0.6 to 1.2 eV off in separate checks of changing the contact, and on the other eleven it was 0.30 eV off, against 0.58 eV for predicting none, with barriers that were 0.16 eV too low on average, and nearly 0.4 eV on ZnS, ZnTe and CdTe. The difference between two contacts on one III–V crystal was worse than predicting none, and so was that between two nitrides or other such compounds on Si or Ge. On Ge, counting a later comparison, six of the seven contacts that were calculated under 0.35 eV measure 0.49 to 0.60. The ordered alloys, InAs, GaSb, AlSb, AlP, BP, BAs, BeTe, CdSe, the polar faces of CdS, compound contacts on any of these but Si and Ge, hole barriers, interface energies and the effect of changing the face are unchecked.", "properties": {"electron barrier": {"bar": "missed, with an error in a change of 0.42 eV, against a bar of 0.40 and 1.50 for predicting no change, once two partly finished cases are counted", "least_change_taken_as_resolved": "0.45 eV"}}, "failed": {"a barrier's change between two contacts on one III–V crystal": "an error in a change of 0.22 eV, against a bar of 0.40 and 0.17 for predicting no change", "a barrier's change between two nitrides or other such compounds on Si or Ge": "an error in a change of 0.36 eV, against a bar of 0.40 and 0.26 for predicting no change"}}, "notes": ["arsenic's chemical potential is against its layers as r²SCAN relaxed them, which lie much further apart than in grey arsenic", "every interface is clean and at 0 K; the search lets the outer 3 to 4 Å of each crystal mix, which for a reactive metal can take up most or all of the contact, as that may be only 11 Å thick", "the search is short and can miss the lowest arrangement, and the barriers have no image lowering or band bending", "the k-mesh is shifted to leave out the zone's centre, so states at a band's very edge aren't sampled; a negative barrier means that the Fermi level lies in the band, and its size is rough", "VASP supplied the band edges' small steps from the k-mesh to the true extrema, and the spin–orbit shift"], "caution": "Some of these results are doubtful; see the notes after them.", "electron_barrier_eV": -0.33, "hole_barrier_eV": 0.58, "hse06_band_gap_eV": 0.25, "interface_energy_J_per_m2": 1.37, "interface_energy_with_no_reservoir_J_per_m2": 1.73, "values_are": "means over the cells", "cells_without_a_result": 0, "barrier_standard_error_eV": 0.1, "barrier_standard_error_is": "from the 0.14 eV by which such a contact's cells usually scatter", "chemical_potentials_against_the_elements_eV": {"In": -0.39, "As": -0.39, "Rh": -0.81, "Si": -0.81}, "cells": [{"contact_face": "(100)", "contact_strains_percent": [3.1, 3.1], "area_angstrom2": 93.3, "formula": "As40In45Rh47Si40", "electron_barrier_eV": -0.33, "hole_barrier_eV": 0.58, "interface_energy_J_per_m2": 1.36, "rough_electron_barriers_at_the_semiconductors_upper_and_lower_faces_from_the_field_in_its_middle_eV": [-0.21, -0.46], "k_mesh": [4, 4, 1], "largest_force_eV_per_angstrom": 0.102, "relaxation_settled": true, "thickest_mixed_layer_angstrom": 0.9, "contact_atoms": 87, "contact_atoms_over_3.6_angstrom_from_the_semiconductors": 49, "structure_from_the_learned_potential": {"lattice_angstrom": [[4.319, 8.638, 0.0], [-8.638, 4.319, 0.0], [3.147, -1.338, 38.337]], "species": ["Si", "Si", "Si", "Rh", "Rh", "Rh", "Si", "Rh", "Rh", "Rh", "Rh", "Rh", "Si", "Si", "Si", "Si", "Rh", "Si", "Si", "Rh", "Rh", "Si", "Rh", "In", "Rh", "Rh", "In", "In", "In", "In", "As", "As", "As", "As", "As", "In", "In", "In", "In", "In", "As", "As", "As", "As", "As", "In", "In", "In", "In", "In", "As", "As", "As", "As", "As", "In", "In", "In", "In", "In", "As", "As", "As", "As", "As", "In", "In", "In", "In", "In", "As", "As", "As", "As", "As", "In", "In", "In", "In", "In", "As", "As", "As", "As", "As", "In", "In", "In", "In", "In", "As", "As", "As", "As", "As", "In", "In", "In", "In", "In", "As", "In", "As", "As", "In", "Rh", "As", "In", "In", "In", "As", "Rh", "Si", "Rh", "Rh", "Rh", "Si", "Rh", "Rh", "Rh", "Rh", "Si", "Si", "Si", "Si", "Si", "Si", "Si", "Rh", "Rh", "Rh", "Rh", "Rh", "Rh", "Rh", "Rh", "Si", "Si", "Si", "Si", "Si", "Si", "Si", "Si", "Rh", "Rh", "Rh", "Rh", "Rh", "Rh", "Rh", "Rh", "Si", "Si", "Si", "Si", "Si", "Si", "Si", "Si", "Rh", "Rh", "Rh", "Rh", "Rh", "Rh", "Rh", "Rh", "Si", "Si", "Si", "Si"], "cartesian_positions_angstrom": [[1.842, 9.874, -15.445], [-0.278, 5.535, -15.456], [-4.649, 7.659, -15.436], [-0.486, 2.873, -15.45], [-2.7, 9.363, -15.429], [1.637, 7.185, -15.413], [-2.414, 11.955, -15.287], [-4.882, 5.0, -15.304], [-2.226, 5.014, -14.142], [-4.418, 11.354, -14.094], [-0.112, 9.251, -14.122], [-6.673, 7.081, -14.062], [-2.025, 7.48, -14.03], [0.109, 0.868, -13.965], [2.306, 5.232, -13.964], [-4.332, 3.048, -13.649], [-2.124, 2.252, -13.313], [-0.198, 3.906, -13.287], [1.862, 8.261, -13.262], [-4.292, 8.338, -13.254], [0.133, 6.37, -13.202], [-4.524, 5.984, -13.127], [-6.396, 4.27, -12.984], [-2.421, 10.237, -12.518], [3.637, 8.73, -11.864], [-3.906, 4.302, -11.636], [-7.275, 6.53, -11.423], [-1.852, 6.322, -11.402], [1.882, 6.406, -11.189], [-1.967, 2.17, -10.74], [-6.443, 4.118, -10.406], [-2.223, 8.685, -10.215], [-6.433, 8.512, -9.869], [-2.148, 4.449, -9.581], [2.218, 8.464, -9.541], [-0.228, 8.721, -8.446], [-4.201, 8.593, -8.449], [-4.519, 4.376, -8.453], [-8.38, 4.217, -8.396], [0.193, 4.346, -8.2], [-0.04, 10.851, -6.918], [-4.337, 6.486, -6.886], [-4.276, 10.716, -6.881], [0.027, 2.09, -6.883], [-0.014, 6.576, -6.868], [2.16, 6.478, -5.344], [-2.16, 2.16, -5.344], [-2.16, 6.478, -5.344], [-2.16, 10.797, -5.344], [-6.478, 6.478, -5.344], [2.16, 8.638, -3.818], [-2.16, 4.319, -3.818], [-2.16, 8.638, -3.818], [-6.478, 4.319, -3.818], [2.16, 4.319, -3.818], [-4.319, 8.638, -2.29], [0.0, 0.0, -2.29], [0.0, 4.319, -2.29], [0.0, 8.638, -2.29], [-4.319, 4.319, -2.29], [-4.319, 10.797, -0.764], [0.0, 2.16, -0.764], [0.0, 6.478, -0.764], [-4.319, 2.16, -0.764], [-4.319, 6.478, -0.764], [-2.16, 6.478, 0.764], [-2.16, 10.797, 0.764], [-6.478, 6.478, 0.764], [2.16, 6.478, 0.764], [-2.16, 2.16, 0.764], [-2.16, 8.638, 2.29], [-6.478, 4.319, 2.29], [2.16, 4.319, 2.29], [2.16, 8.638, 2.29], [-2.16, 4.319, 2.29], [0.0, 4.319, 3.818], [0.0, 8.638, 3.818], [-4.319, 4.319, 3.818], [-4.319, 8.638, 3.818], [4.319, 8.638, 3.818], [0.0, 6.478, 5.344], [-4.319, 2.16, 5.344], [-4.319, 6.478, 5.344], [-4.319, 10.797, 5.344], [0.0, 2.16, 5.344], [-6.496, 6.463, 6.857], [2.177, 6.471, 6.857], [-2.144, 2.24, 6.856], [-2.161, 6.381, 6.847], [-2.178, 10.809, 6.889], [2.288, 8.698, 8.305], [-2.247, 8.548, 8.336], [2.073, 4.304, 8.393], [-6.553, 4.346, 8.454], [-2.096, 4.322, 8.551], [0.028, 8.576, 9.601], [-4.377, 4.376, 9.937], [-4.388, 8.49, 9.885], [-0.028, 0.324, 10.089], [0.069, 4.516, 10.146], [-0.214, 10.635, 11.224], [-4.965, 10.7, 11.529], [1.098, 7.132, 11.619], [-4.327, 6.429, 11.64], [0.476, 2.441, 12.329], [0.594, 5.073, 12.752], [-1.657, 9.327, 12.856], [-1.881, 6.248, 12.9], [1.83, 9.796, 12.852], [-7.677, 3.911, 13.303], [-3.996, 3.928, 13.426], [-5.832, 5.895, 13.64], [-5.88, 8.586, 13.635], [0.222, 7.867, 13.825], [-3.855, 9.895, 13.887], [-1.649, 3.574, 13.937], [1.094, 5.997, 15.001], [2.982, 7.943, 15.071], [-1.264, 10.174, 15.109], [0.963, 3.472, 15.107], [-3.433, 5.691, 15.19], [-3.263, 8.079, 15.196], [-0.999, 1.734, 15.216], [-5.484, 4.002, 15.316], [-5.701, 6.736, 15.91], [0.707, 8.934, 15.917], [-3.638, 11.082, 15.943], [-1.451, 4.6, 16.031], [-7.593, 5.102, 16.113], [-5.53, 9.527, 16.133], [-3.364, 2.998, 16.218], [-1.243, 7.393, 16.217], [-3.916, 7.397, 17.391], [0.452, 5.277, 17.293], [-6.041, 3.1, 17.423], [-1.664, 0.954, 17.364], [-3.977, 4.918, 17.482], [0.378, 2.776, 17.404], [-1.83, 9.3, 17.415], [2.484, 7.136, 17.37], [-1.435, 6.395, 18.346], [-5.794, 8.586, 18.31], [-3.597, 2.039, 18.355], [-7.948, 4.255, 18.334], [-6.028, 5.77, 18.483], [-1.678, 3.618, 18.448], [-3.859, 10.091, 18.449], [0.493, 7.958, 18.445], [-3.346, 5.694, 19.64], [0.973, 3.57, 19.59], [-1.192, 10.033, 19.634], [3.134, 7.875, 19.609], [-5.406, 3.858, 19.763], [-1.12, 1.7, 19.742], [-3.258, 8.175, 19.726], [1.036, 6.02, 19.706], [-5.768, 6.777, 20.618], [-1.459, 4.541, 20.638], [-3.608, 11.06, 20.617], [0.715, 8.906, 20.637], [-3.364, 2.99, 20.767], [-7.714, 5.21, 20.737], [-1.221, 7.328, 20.703], [-5.554, 9.503, 20.719], [-3.808, 7.407, 21.912], [0.422, 5.254, 21.886], [-6.025, 3.1, 21.923], [-1.69, 0.946, 21.925], [-3.935, 4.921, 22.047], [0.318, 2.78, 22.086], [-1.762, 9.256, 22.06], [2.499, 7.124, 22.026]]}, "structure_relaxed_in_r2scan": {"lattice_angstrom": [[4.319, 8.638, 0.0], [-8.638, 4.319, 0.0], [3.201, -1.313, 38.336]], "species": ["Si", "Si", "Si", "Rh", "Rh", "Rh", "Si", "Rh", "Rh", "Rh", "Rh", "Rh", "Si", "Si", "Si", "Si", "Rh", "Si", "Si", "Rh", "Rh", "Si", "Rh", "In", "Rh", "Rh", "In", "In", "In", "In", "As", "As", "As", "As", "As", "In", "In", "In", "In", "In", "As", "As", "As", "As", "As", "In", "In", "In", "In", "In", "As", "As", "As", "As", "As", "In", "In", "In", "In", "In", "As", "As", "As", "As", "As", "In", "In", "In", "In", "In", "As", "As", "As", "As", "As", "In", "In", "In", "In", "In", "As", "As", "As", "As", "As", "In", "In", "In", "In", "In", "As", "As", "As", "As", "As", "In", "In", "In", "In", "In", "As", "In", "As", "As", "In", "Rh", "As", "In", "In", "In", "As", "Rh", "Si", "Rh", "Rh", "Rh", "Si", "Rh", "Rh", "Rh", "Rh", "Si", "Si", "Si", "Si", "Si", "Si", "Si", "Rh", "Rh", "Rh", "Rh", "Rh", "Rh", "Rh", "Rh", "Si", "Si", "Si", "Si", "Si", "Si", "Si", "Si", "Rh", "Rh", "Rh", "Rh", "Rh", "Rh", "Rh", "Rh", "Si", "Si", "Si", "Si", "Si", "Si", "Si", "Si", "Rh", "Rh", "Rh", "Rh", "Rh", "Rh", "Rh", "Rh", "Si", "Si", "Si", "Si"], "cartesian_positions_angstrom": [[1.789, 9.857, -15.488], [-0.354, 5.526, -15.484], [-4.696, 7.64, -15.478], [-0.581, 2.922, -15.51], [-2.79, 9.405, -15.475], [1.568, 7.206, -15.434], [-2.484, 11.945, -15.336], [-4.971, 5.047, -15.397], [-2.312, 4.974, -14.14], [-4.485, 11.365, -14.099], [-0.156, 9.214, -14.127], [-6.762, 7.041, -14.062], [-2.079, 7.464, -14.068], [0.065, 0.883, -13.99], [2.243, 5.199, -13.982], [-4.331, 3.055, -13.757], [-2.145, 2.214, -13.348], [-0.24, 3.883, -13.32], [1.818, 8.252, -13.272], [-4.375, 8.329, -13.286], [0.092, 6.342, -13.222], [-4.566, 5.988, -13.216], [-6.42, 4.208, -13.073], [-2.444, 10.171, -12.62], [3.598, 8.711, -11.885], [-3.964, 4.334, -11.705], [-7.251, 6.441, -11.419], [-1.868, 6.324, -11.425], [1.858, 6.355, -11.217], [-1.936, 2.206, -10.781], [-6.397, 3.977, -10.4], [-2.193, 8.7, -10.232], [-6.442, 8.468, -9.856], [-2.246, 4.46, -9.586], [2.264, 8.46, -9.588], [-0.175, 8.73, -8.49], [-4.188, 8.618, -8.484], [-4.582, 4.404, -8.399], [-8.343, 4.239, -8.42], [0.14, 4.351, -8.244], [-0.03, 10.843, -6.901], [-4.33, 6.53, -6.864], [-4.279, 10.739, -6.884], [0.024, 2.104, -6.88], [-0.016, 6.582, -6.876], [2.16, 6.478, -5.344], [-2.16, 2.16, -5.344], [-2.16, 6.478, -5.344], [-2.16, 10.797, -5.344], [-6.478, 6.478, -5.344], [2.16, 8.638, -3.818], [-2.16, 4.319, -3.818], [-2.16, 8.638, -3.818], [-6.478, 4.319, -3.818], [2.16, 4.319, -3.818], [-4.319, 8.638, -2.29], [0.0, 0.0, -2.29], [0.0, 4.319, -2.29], [0.0, 8.638, -2.29], [-4.319, 4.319, -2.29], [-4.319, 10.797, -0.764], [0.0, 2.16, -0.764], [0.0, 6.478, -0.764], [-4.319, 2.16, -0.764], [-4.319, 6.478, -0.764], [-2.16, 6.478, 0.764], [-2.16, 10.797, 0.764], [-6.478, 6.478, 0.764], [2.16, 6.478, 0.764], [-2.16, 2.16, 0.764], [-2.16, 8.638, 2.29], [-6.478, 4.319, 2.29], [2.16, 4.319, 2.29], [2.16, 8.638, 2.29], [-2.16, 4.319, 2.29], [0.0, 4.319, 3.818], [0.0, 8.638, 3.818], [-4.319, 4.319, 3.818], [-4.319, 8.638, 3.818], [4.319, 8.638, 3.818], [0.0, 6.478, 5.344], [-4.319, 2.16, 5.344], [-4.319, 6.478, 5.344], [-4.319, 10.797, 5.344], [0.0, 2.16, 5.344], [-6.492, 6.456, 6.86], [2.176, 6.465, 6.872], [-2.146, 2.238, 6.876], [-2.161, 6.382, 6.871], [-2.173, 10.796, 6.9], [2.293, 8.69, 8.312], [-2.243, 8.548, 8.351], [2.074, 4.29, 8.377], [-6.525, 4.339, 8.437], [-2.088, 4.32, 8.567], [0.039, 8.564, 9.621], [-4.372, 4.385, 9.961], [-4.404, 8.526, 9.91], [0.01, 0.391, 10.09], [0.1, 4.445, 10.192], [-0.136, 10.622, 11.257], [-4.906, 10.76, 11.492], [1.108, 7.093, 11.614], [-4.338, 6.452, 11.64], [0.506, 2.46, 12.407], [0.549, 5.091, 12.84], [-1.64, 9.367, 12.895], [-1.948, 6.243, 12.93], [1.91, 9.697, 12.846], [-7.762, 3.951, 13.328], [-3.993, 3.898, 13.529], [-5.802, 5.836, 13.685], [-5.926, 8.745, 13.711], [0.173, 7.862, 13.831], [-3.842, 9.908, 13.885], [-1.645, 3.543, 13.986], [1.045, 6.042, 15.082], [2.9, 7.949, 15.135], [-1.343, 10.134, 15.197], [0.952, 3.476, 15.155], [-3.474, 5.716, 15.256], [-3.268, 8.117, 15.237], [-1.018, 1.723, 15.253], [-5.518, 3.942, 15.366], [-5.712, 6.71, 15.955], [0.695, 8.95, 15.964], [-3.616, 11.101, 15.973], [-1.417, 4.659, 16.045], [-7.602, 5.013, 16.076], [-5.528, 9.514, 16.104], [-3.36, 2.97, 16.183], [-1.246, 7.335, 16.212], [-3.845, 7.451, 17.459], [0.546, 5.288, 17.363], [-5.907, 3.114, 17.528], [-1.581, 1.002, 17.448], [-3.96, 4.911, 17.519], [0.389, 2.75, 17.454], [-1.844, 9.265, 17.471], [2.485, 7.141, 17.405], [-1.46, 6.356, 18.352], [-5.821, 8.575, 18.313], [-3.633, 2.035, 18.361], [-7.966, 4.214, 18.329], [-6.07, 5.874, 18.376], [-1.716, 3.743, 18.391], [-3.905, 10.23, 18.357], [0.457, 8.059, 18.373], [-3.459, 5.693, 19.712], [0.882, 3.554, 19.672], [-1.308, 9.985, 19.721], [3.026, 7.867, 19.677], [-5.4, 3.913, 19.784], [-1.095, 1.77, 19.759], [-3.247, 8.249, 19.747], [1.064, 6.076, 19.721], [-5.732, 6.8, 20.569], [-1.428, 4.599, 20.624], [-3.582, 11.086, 20.595], [0.736, 8.938, 20.616], [-3.331, 2.908, 20.681], [-7.655, 5.111, 20.638], [-1.175, 7.228, 20.626], [-5.471, 9.428, 20.643], [-3.732, 7.44, 21.956], [0.543, 5.305, 21.928], [-5.956, 3.129, 21.97], [-1.612, 0.994, 21.975], [-3.951, 4.892, 22.038], [0.332, 2.769, 22.046], [-1.771, 9.224, 22.055], [2.496, 7.106, 22.019]]}}, {"contact_face": "(100)", "contact_strains_percent": [3.1, 3.1], "area_angstrom2": 93.3, "formula": "As40In40Rh49Si48", "electron_barrier_eV": -0.34, "hole_barrier_eV": 0.58, "interface_energy_J_per_m2": 1.37, "k_mesh": [4, 4, 1], "largest_force_eV_per_angstrom": 0.089, "relaxation_settled": true, "thickest_mixed_layer_angstrom": 0.0, "contact_atoms": 97, "contact_atoms_over_3.6_angstrom_from_the_semiconductors": 69, "structure_from_the_learned_potential": {"lattice_angstrom": [[4.319, 8.638, 0.0], [-8.638, 4.319, 0.0], [2.264, 4.145, 38.829]], "species": ["Si", "Rh", "Si", "Si", "Rh", "Si", "Rh", "Rh", "Rh", "Rh", "Rh", "Rh", "Si", "Si", "Si", "Si", "Si", "Rh", "Si", "Rh", "Si", "Si", "Rh", "Rh", "As", "In", "In", "In", "In", "In", "As", "As", "As", "As", "As", "In", "In", "In", "In", "In", "As", "As", "As", "As", "As", "In", "In", "In", "In", "In", "As", "As", "As", "As", "As", "In", "In", "In", "In", "In", "As", "As", "As", "As", "As", "In", "In", "In", "In", "In", "As", "As", "As", "As", "As", "In", "In", "In", "In", "In", "As", "As", "As", "As", "As", "In", "In", "In", "In", "In", "As", "As", "As", "As", "As", "In", "In", "In", "In", "In", "As", "As", "As", "As", "Rh", "Rh", "Si", "Rh", "Rh", "Si", "Rh", "Si", "Si", "Si", "Si", "Si", "Rh", "Si", "Rh", "Rh", "Rh", "Rh", "Rh", "Rh", "Si", "Si", "Rh", "Si", "Si", "Si", "Si", "Si", "Si", "Rh", "Rh", "Rh", "Rh", "Rh", "Rh", "Rh", "Rh", "Si", "Si", "Si", "Si", "Si", "Si", "Si", "Si", "Rh", "Rh", "Rh", "Rh", "Rh", "Rh", "Rh", "Rh", "Si", "Si", "Si", "Si", "Si", "Si", "Si", "Si", "Rh", "Rh", "Rh", "Rh", "Rh", "Rh", "Rh", "Rh", "Si", "Si", "Si", "Si"], "cartesian_positions_angstrom": [[-1.096, 6.596, -16.019], [-0.613, 2.099, -16.018], [-7.588, 4.55, -15.952], [-3.262, 2.319, -15.958], [-4.849, 4.185, -15.948], [-5.356, 8.827, -15.889], [-2.737, 8.622, -15.87], [1.621, 6.419, -15.821], [-2.647, 11.325, -14.622], [-0.466, 4.632, -14.679], [1.704, 9.034, -14.666], [-4.799, 6.684, -14.658], [3.548, 7.341, -14.588], [1.354, 2.771, -14.551], [-0.742, 9.095, -14.383], [-2.946, 4.781, -14.334], [-1.532, 2.499, -13.83], [-1.962, 6.944, -13.799], [-5.781, 4.593, -13.773], [-6.23, 8.979, -13.704], [0.479, 6.705, -13.703], [-3.739, 8.521, -13.652], [0.3, 0.824, -13.664], [-4.152, 2.67, -13.606], [-4.194, 10.58, -12.558], [-7.024, 6.305, -11.62], [-1.508, 10.874, -11.503], [1.84, 6.507, -11.425], [-2.615, 2.195, -11.386], [-2.04, 6.5, -11.284], [2.086, 4.199, -10.12], [2.123, 8.659, -9.928], [-2.079, 8.744, -9.907], [-6.417, 4.325, -9.931], [-2.142, 4.312, -9.851], [-4.346, 8.653, -8.512], [-8.602, 4.272, -8.435], [0.054, 4.255, -8.378], [-4.325, 4.384, -8.329], [0.003, 8.631, -8.302], [0.006, 10.826, -6.858], [-4.319, 6.557, -6.882], [-4.338, 10.766, -6.913], [0.004, 2.099, -6.883], [0.014, 6.428, -6.872], [2.16, 6.478, -5.344], [-2.16, 2.16, -5.344], [-2.16, 6.478, -5.344], [-2.16, 10.797, -5.344], [-6.478, 6.478, -5.344], [2.16, 8.638, -3.818], [-2.16, 4.319, -3.818], [-2.16, 8.638, -3.818], [-6.478, 4.319, -3.818], [2.16, 4.319, -3.818], [-4.319, 8.638, -2.29], [0.0, 0.0, -2.29], [0.0, 4.319, -2.29], [0.0, 8.638, -2.29], [-4.319, 4.319, -2.29], [-4.319, 10.797, -0.764], [0.0, 2.16, -0.764], [0.0, 6.478, -0.764], [-4.319, 2.16, -0.764], [-4.319, 6.478, -0.764], [-2.16, 6.478, 0.764], [-2.16, 10.797, 0.764], [-6.478, 6.478, 0.764], [2.16, 6.478, 0.764], [-2.16, 2.16, 0.764], [-2.16, 8.638, 2.29], [-6.478, 4.319, 2.29], [2.16, 4.319, 2.29], [2.16, 8.638, 2.29], [-2.16, 4.319, 2.29], [0.0, 4.319, 3.818], [0.0, 8.638, 3.818], [-4.319, 4.319, 3.818], [-4.319, 8.638, 3.818], [4.319, 8.638, 3.818], [0.0, 6.478, 5.344], [-4.319, 2.16, 5.344], [-4.319, 6.478, 5.344], [-4.319, 10.797, 5.344], [0.0, 2.16, 5.344], [-6.484, 6.513, 6.863], [2.146, 6.513, 6.842], [-2.157, 2.061, 6.862], [-2.154, 6.591, 6.881], [-2.15, 10.733, 6.848], [-6.72, 4.259, 8.296], [-2.195, 4.319, 8.256], [-6.297, 8.718, 8.368], [2.23, 8.576, 8.523], [-2.119, 8.707, 8.57], [-4.476, 4.536, 9.522], [0.053, 4.108, 9.565], [0.096, 8.673, 10.084], [-4.246, 9.201, 10.178], [-4.289, 12.346, 10.181], [-4.791, 6.714, 10.954], [0.115, 1.941, 11.169], [-4.472, 2.776, 11.556], [-0.04, 5.922, 11.599], [-2.332, 1.53, 11.694], [-4.193, 10.788, 12.525], [-1.865, 10.183, 12.637], [-6.557, 6.513, 12.727], [-0.018, 8.248, 12.773], [2.565, 8.192, 12.781], [-1.895, 4.411, 12.899], [-3.647, 6.139, 12.862], [0.626, 4.043, 13.028], [-7.457, 4.283, 13.452], [-5.292, 8.614, 13.461], [-2.923, 2.348, 13.757], [1.813, 6.131, 13.744], [-1.22, 6.508, 13.809], [-4.652, 4.129, 13.733], [-2.753, 8.33, 13.801], [-0.429, 1.901, 13.854], [-2.477, 11.056, 14.858], [-4.736, 6.713, 14.984], [1.804, 8.842, 15.012], [-0.677, 9.068, 14.979], [-4.921, 11.185, 14.982], [-0.256, 4.669, 15.151], [-7.166, 6.862, 15.128], [-2.818, 4.692, 15.143], [-1.355, 2.135, 16.026], [0.934, 6.562, 15.982], [-5.713, 4.355, 15.883], [-3.639, 8.634, 15.988], [-2.069, 6.755, 16.16], [-4.139, 2.433, 16.046], [-6.235, 8.911, 16.137], [-8.446, 4.557, 16.08], [-2.049, 4.022, 17.285], [0.07, 8.405, 17.251], [-6.367, 6.206, 17.28], [-4.149, 10.575, 17.241], [-3.95, 6.112, 17.39], [-1.735, 10.457, 17.346], [0.46, 3.965, 17.405], [2.586, 8.318, 17.361], [-1.049, 6.506, 18.286], [-3.238, 2.156, 18.26], [-5.3, 8.673, 18.304], [-7.498, 4.307, 18.263], [-4.742, 4.072, 18.388], [-2.591, 8.431, 18.409], [-0.376, 1.91, 18.414], [1.787, 6.283, 18.395], [-0.356, 4.602, 19.54], [1.814, 8.948, 19.535], [-4.686, 6.737, 19.576], [-2.512, 11.087, 19.564], [-2.828, 4.661, 19.685], [-0.657, 9.022, 19.652], [-7.116, 6.82, 19.701], [-4.945, 11.172, 19.68], [-1.339, 2.167, 20.595], [0.761, 6.504, 20.542], [-5.7, 4.346, 20.6], [-3.545, 8.631, 20.589], [-1.979, 6.701, 20.666], [-4.157, 2.434, 20.67], [-6.284, 8.884, 20.654], [-8.438, 4.578, 20.727], [-2.044, 4.047, 21.852], [0.109, 8.424, 21.81], [-6.358, 6.278, 21.904], [-4.197, 10.556, 21.858], [-3.885, 6.16, 22.041], [-1.728, 10.405, 21.969], [0.406, 3.993, 21.952], [2.58, 8.308, 21.958]]}, "structure_relaxed_in_r2scan": {"lattice_angstrom": [[4.319, 8.638, 0.0], [-8.638, 4.319, 0.0], [2.283, 4.162, 38.75]], "species": ["Si", "Rh", "Si", "Si", "Rh", "Si", "Rh", "Rh", "Rh", "Rh", "Rh", "Rh", "Si", "Si", "Si", "Si", "Si", "Rh", "Si", "Rh", "Si", "Si", "Rh", "Rh", "As", "In", "In", "In", "In", "In", "As", "As", "As", "As", "As", "In", "In", "In", "In", "In", "As", "As", "As", "As", "As", "In", "In", "In", "In", "In", "As", "As", "As", "As", "As", "In", "In", "In", "In", "In", "As", "As", "As", "As", "As", "In", "In", "In", "In", "In", "As", "As", "As", "As", "As", "In", "In", "In", "In", "In", "As", "As", "As", "As", "As", "In", "In", "In", "In", "In", "As", "As", "As", "As", "As", "In", "In", "In", "In", "In", "As", "As", "As", "As", "Rh", "Rh", "Si", "Rh", "Rh", "Si", "Rh", "Si", "Si", "Si", "Si", "Si", "Rh", "Si", "Rh", "Rh", "Rh", "Rh", "Rh", "Rh", "Si", "Si", "Rh", "Si", "Si", "Si", "Si", "Si", "Si", "Rh", "Rh", "Rh", "Rh", "Rh", "Rh", "Rh", "Rh", "Si", "Si", "Si", "Si", "Si", "Si", "Si", "Si", "Rh", "Rh", "Rh", "Rh", "Rh", "Rh", "Rh", "Rh", "Si", "Si", "Si", "Si", "Si", "Si", "Si", "Si", "Rh", "Rh", "Rh", "Rh", "Rh", "Rh", "Rh", "Rh", "Si", "Si", "Si", "Si"], "cartesian_positions_angstrom": [[-1.104, 6.608, -16.028], [-0.707, 2.071, -16.043], [-7.626, 4.567, -15.943], [-3.295, 2.279, -15.984], [-4.932, 4.114, -15.996], [-5.384, 8.783, -15.93], [-2.858, 8.563, -15.919], [1.493, 6.362, -15.881], [-2.69, 11.381, -14.561], [-0.517, 4.625, -14.657], [1.685, 8.975, -14.629], [-4.782, 6.578, -14.601], [3.495, 7.355, -14.582], [1.342, 2.74, -14.57], [-0.77, 9.068, -14.384], [-2.974, 4.767, -14.388], [-1.599, 2.524, -13.864], [-1.972, 6.963, -13.825], [-5.733, 4.566, -13.765], [-6.252, 8.952, -13.778], [0.483, 6.712, -13.692], [-3.783, 8.472, -13.652], [0.19, 0.902, -13.635], [-4.125, 2.641, -13.615], [-4.214, 10.533, -12.572], [-7.134, 6.377, -11.613], [-1.526, 10.861, -11.538], [1.847, 6.524, -11.447], [-2.679, 2.147, -11.367], [-2.11, 6.493, -11.322], [2.095, 4.23, -10.082], [2.143, 8.648, -9.89], [-2.072, 8.738, -9.909], [-6.423, 4.342, -9.98], [-2.138, 4.295, -9.873], [-4.334, 8.654, -8.505], [-8.576, 4.288, -8.442], [0.048, 4.274, -8.382], [-4.327, 4.383, -8.372], [0.012, 8.637, -8.306], [0.006, 10.838, -6.856], [-4.316, 6.543, -6.879], [-4.334, 10.777, -6.904], [0.007, 2.116, -6.873], [0.006, 6.442, -6.858], [2.16, 6.478, -5.344], [-2.16, 2.16, -5.344], [-2.16, 6.478, -5.344], [-2.16, 10.797, -5.344], [-6.478, 6.478, -5.344], [2.16, 8.638, -3.818], [-2.16, 4.319, -3.818], [-2.16, 8.638, -3.818], [-6.478, 4.319, -3.818], [2.16, 4.319, -3.818], [-4.319, 8.638, -2.29], [0.0, 0.0, -2.29], [0.0, 4.319, -2.29], [0.0, 8.638, -2.29], [-4.319, 4.319, -2.29], [-4.319, 10.797, -0.764], [0.0, 2.16, -0.764], [0.0, 6.478, -0.764], [-4.319, 2.16, -0.764], [-4.319, 6.478, -0.764], [-2.16, 6.478, 0.764], [-2.16, 10.797, 0.764], [-6.478, 6.478, 0.764], [2.16, 6.478, 0.764], [-2.16, 2.16, 0.764], [-2.16, 8.638, 2.29], [-6.478, 4.319, 2.29], [2.16, 4.319, 2.29], [2.16, 8.638, 2.29], [-2.16, 4.319, 2.29], [0.0, 4.319, 3.818], [0.0, 8.638, 3.818], [-4.319, 4.319, 3.818], [-4.319, 8.638, 3.818], [4.319, 8.638, 3.818], [0.0, 6.478, 5.344], [-4.319, 2.16, 5.344], [-4.319, 6.478, 5.344], [-4.319, 10.797, 5.344], [0.0, 2.16, 5.344], [-6.484, 6.508, 6.879], [2.142, 6.501, 6.867], [-2.154, 2.035, 6.882], [-2.152, 6.603, 6.896], [-2.146, 10.721, 6.869], [-6.704, 4.256, 8.301], [-2.18, 4.318, 8.244], [-6.298, 8.698, 8.4], [2.284, 8.558, 8.538], [-2.126, 8.697, 8.597], [-4.447, 4.508, 9.523], [0.035, 4.125, 9.614], [0.118, 8.657, 10.09], [-4.255, 9.193, 10.271], [-4.22, 12.36, 10.267], [-4.773, 6.682, 10.949], [0.093, 1.962, 11.21], [-4.499, 2.762, 11.578], [-0.024, 6.002, 11.583], [-2.369, 1.531, 11.697], [-4.2, 10.808, 12.581], [-1.875, 10.187, 12.672], [-6.548, 6.508, 12.748], [-0.034, 8.345, 12.842], [2.63, 8.246, 12.86], [-1.904, 4.419, 12.884], [-3.642, 6.155, 12.878], [0.655, 4.06, 13.025], [-7.425, 4.274, 13.516], [-5.313, 8.632, 13.538], [-2.922, 2.37, 13.773], [1.758, 6.145, 13.713], [-1.194, 6.511, 13.76], [-4.677, 4.145, 13.734], [-2.769, 8.314, 13.784], [-0.455, 1.909, 13.816], [-2.505, 10.946, 14.938], [-4.752, 6.666, 15.016], [1.841, 8.775, 15.068], [-0.696, 9.095, 15.01], [-4.978, 11.182, 15.02], [-0.27, 4.571, 15.166], [-7.187, 6.87, 15.137], [-2.815, 4.699, 15.143], [-1.407, 2.171, 16.01], [0.824, 6.579, 15.94], [-5.753, 4.384, 15.88], [-3.638, 8.688, 15.966], [-1.985, 6.775, 16.08], [-4.037, 2.468, 15.971], [-6.174, 8.951, 16.05], [-8.329, 4.588, 15.968], [-2.075, 4.146, 17.352], [0.042, 8.524, 17.29], [-6.413, 6.351, 17.35], [-4.221, 10.705, 17.305], [-3.931, 6.139, 17.365], [-1.728, 10.464, 17.327], [0.478, 3.98, 17.41], [2.624, 8.311, 17.368], [-1.009, 6.476, 18.234], [-3.199, 2.142, 18.22], [-5.291, 8.647, 18.245], [-7.475, 4.302, 18.22], [-4.872, 4.042, 18.235], [-2.72, 8.395, 18.281], [-0.507, 1.854, 18.283], [1.638, 6.242, 18.275], [-0.322, 4.477, 19.604], [1.824, 8.843, 19.58], [-4.668, 6.616, 19.62], [-2.492, 10.984, 19.592], [-2.885, 4.687, 19.648], [-0.717, 9.037, 19.611], [-7.184, 6.855, 19.675], [-5.011, 11.183, 19.642], [-1.379, 2.207, 20.517], [0.715, 6.54, 20.467], [-5.727, 4.387, 20.514], [-3.585, 8.673, 20.512], [-1.892, 6.757, 20.518], [-4.06, 2.496, 20.542], [-6.164, 8.956, 20.521], [-8.341, 4.633, 20.576], [-2.092, 4.172, 21.865], [0.056, 8.512, 21.806], [-6.422, 6.393, 21.918], [-4.233, 10.678, 21.868], [-3.893, 6.165, 22.001], [-1.706, 10.417, 21.911], [0.445, 3.99, 21.91], [2.612, 8.335, 21.913]]}}], "notes_on_the_results": {"notes": ["at electron barriers under 0.11 eV the Fermi level is inside r²SCAN's own conduction band, whose electrons may hold the barrier up", "the search could add or remove atoms at the chemical potentials given, as if from a reservoir, and the interface energy includes what that gained; had the two crystals been their only source, with pure elements left over, the same cells would give 1.73 J/m², or less if those elements reacted in turn"]}, "run_times": ["structure search with the learned potential PET-MAD, 2 runs (172 to 177 atoms): 1,008 to 1,182 s each on 16 vCPUs (AMD EPYC).", "r²SCAN relaxation in our DFT code, 2 runs (172 to 177 atoms): 663 to 817 s each on 16 vCPUs (AMD EPYC, Intel Xeon).", "r²SCAN single point in our DFT code (172 atoms): 824 s on 60 vCPUs (Intel Xeon).", "r²SCAN single point in our DFT code (177 atoms): 304 s on 60 vCPUs (AMD EPYC)."]}